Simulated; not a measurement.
{"formula": "Ca6TiO8", "space_group": "Fm-3m", "property": "relaxed structure and formation energy", "method": {"name": "r²SCAN", "program": "dft", "known_error": "On oxides and halides in our tests, it missed measured formation enthalpies by 0.07 eV per atom and volumes by 1% on average. Its competing phases and elements may have used any of our builds. Put on one zero, their energies agreed within 0.13 meV per atom in nine of ten, but about one magnetic run in fifty ended in another state."}, "notes": ["A learned potential took the relaxation's first steps, and DFT finished it. No distortion of lower symmetry was looked for, except any that an order of spins or orbitals brings, so the crystal may be unstable against one.", "The hull is built from a list of measured and predicted phases of these elements, in the same method. Most of those were relaxed by a learned potential and then loosely by DFT, which in a few left the potential's cell as it was.", "In our tests the cohesive energies of 22 transition metals missed by 0.4 eV per atom on average, and a compound carries its elements' errors in proportion.", "A label such as O1 counts that element's sites, in the structure's order.", "The formation energy is relative to fcc Ca, ω-Ti (lower in r²SCAN than its usual form) and O₂ molecules.", "Our list of phases has no other structure of this formula, so none was compared.", "In a wide-gap oxide of Ti, V, Nb, Ta, Mo or W, the gap in r²SCAN is typically 0 to 15% below the measured edge of absorption, by our tests."], "structure": {"cell": {"a": 9.416}, "sites": [["Ca", "24d", 0, 0.25, 0.25], ["Ti", "4a", 0, 0, 0], ["O", "8c", 0.25, 0.25, 0.25], ["O", "24e", 0.2131, 0, 0]], "relaxed_in": "r²SCAN", "before_relaxation": {"source": "a calculated one from the Alexandria database", "space_group": "Fm-3m", "cell": {"a": 9.496}, "sites": [["Ca", "24d", 0, 0.25, 0.25], ["Ti", "4a", 0, 0, 0], ["O", "8c", 0.25, 0.25, 0.25], ["O", "24e", 0.2135, 0, 0]]}}, "values": {"formation_energy_eV_per_atom": -3.282, "energy_above_hull_meV_per_atom": 15, "cohesive_energy_eV_per_atom": 5.94, "band_gap_eV": 3.98, "gap_is_direct": true, "least_direct_gap_eV": 3.98, "density_g_per_cm3": 3.31, "volume_Å3_per_atom": 13.91, "magnetic_order": "none", "dimensions_of_bonding": 3, "is_polar": false, "nearest_neighbours_Å": {"Ti–O": 2.01, "Ca–O": 2.35}, "neighbours": {"Ca": "6 O (2 at 2.35 and 4 at 2.38 Å) [CaO₆ octahedron, angles 73 to 107°]", "Ti": "6 O at 2.01 Å [TiO₆ octahedron]", "O1": "6 Ca at 2.35 Å", "O2": "1 Ti at 2.01 Å and 4 Ca at 2.38 Å"}, "shortest_distances_of_other_pairs_Å": {"Ca–Ca": 3.33, "Ca–Ti": 3.33}, "lowest_mixture_of_other_formulas": [{"formula": "CaO", "space_group": "Fm-3m", "share_of_atoms": 0.533, "formation_energy_eV_per_atom": -3.219, "structure_is_from": "the Materials Project"}, {"formula": "Ca2TiO4", "space_group": "Pnma", "share_of_atoms": 0.467, "formation_energy_eV_per_atom": -3.386, "structure_is_by_analogy": true}], "energy_above_that_mixture_meV_per_atom": 15}, "notes_on_the_results": {"notes": ["Through its 6 O, Ca shares edges with 8 Ca and 2 Ti, and corners with 6 Ca (Ca–O–Ca 163 to 180°). Through its 6 O, Ti shares edges with 12 Ca.", "The relaxed crystal is itself among the listed phases, one built by analogy.", "No moments survive from a start with parallel spins.", "The band gap is direct, at Γ."]}, "run_times": {"relaxation_and_ground_state": ["The learned potential PET-MAD, first guess at the structure, which DFT may not use (15 atoms): 13 s on 4 vCPUs (AMD EPYC).", "r²SCAN single point, 2 runs (15 atoms): 9 s (4×4×4 k-mesh, spin-polarised) and 15 s (6×6×6 k-mesh) on 4 vCPUs (Intel Xeon).", "r²SCAN relaxation (15 atoms, 4×4×4 k-mesh, 5 steps): 10 s on 4 vCPUs (Intel Xeon Platinum 8375C).", "r²SCAN single point with band energies, 2 runs (15 atoms, 4×4×4 k-mesh): 4 s (bands at 2 k-points) and 24 s (bands at 32 k-points) on 4 vCPUs (AMD EPYC).", "Together these used 5.0 vCPU-minutes."]}}